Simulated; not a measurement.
{"formula": "CuCo2Se4", "space_group": "Fd-3m", "property": "band gap", "method": {"name": "HSE06, without phonons or spin–orbit coupling", "program": "dft", "known_error": "In our tests HSE06 closed several narrow gaps, of up to 0.3 eV, and an optical one of 0.75 eV. A zero can also be false where the real crystal has a lower symmetry."}, "notes": ["The calculation keeps the crystal's symmetry, so it could miss a gap that needs orbitals or charges to order, or atoms to pair."], "values": {"band_gap_eV": 0.0}, "structure": {"origin_choice": 2, "cell": {"a": 9.953}, "sites": [["Cu", "8a", 0.125, 0.125, 0.125], ["Co", "16d", 0.5, 0.5, 0.5], ["Se", "32e", 0.2619, 0.2619, 0.2619]], "relaxed_in": "r²SCAN", "starting_structure": "a calculated one, made by putting other elements into a structure from the Materials Project or the Crystallography Open Database and relaxing it with the learned potential PET-OMat"}, "ground_state": {"method": "r²SCAN", "program": "dft", "energy_above_hull_meV_per_atom": 0, "band_gap_eV": 0.0, "magnetic_order": "none"}, "run_times": {"this_property": ["HSE06 single point with band energies (14 atoms, 4×4×4 k-mesh, bands at 1 k-point): 42 s on 16 vCPUs (AMD EPYC).", "HSE06 single point (14 atoms, 4×4×4 k-mesh): 25 s on 16 vCPUs (AMD EPYC).", "Together these used 18 vCPU-minutes."]}}